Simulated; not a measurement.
{"formula": "Ba11Cd6Sb12", "space_group": "C2/m", "property": "band gap under pressure", "method": {"name": "r²SCAN+rVV10, from cells of slightly less and more volume with the shape and atoms relaxed, at 0 K", "program": "dft", "known_error": "In our tests of r²SCAN on nine mostly stiff crystals without moments, the gap's dE/d ln V was on average 1.0 eV from the measured one and its dE/dP 7 meV per GPa, though a soft crystal's error per GPa can be many times that."}, "notes": ["The slopes leave out spin–orbit coupling, which can change them.", "The remaining notes are on the crystal's structure and ground state.", "With spin–orbit coupling a gap in r²SCAN+rVV10 is usually too narrow, so it needn't be nearer the real one than the gap without."], "caution": "Some of these results are doubtful; see the notes after them.", "structure": {"cell": {"a": 34.201, "b": 4.913, "c": 13.239, "beta": 109.7}, "sites": [["Ba", "2a", 0, 0, 0], ["Ba", "4i", 0.0177, 0, 0.6792], ["Ba", "4i", 0.1134, 0, 0.5095], ["Ba", "4i", 0.126, 0, 0.0204], ["Ba", "4i", 0.1989, 0, 0.3466], ["Ba", "4i", 0.2806, 0, 0.134], ["Cd", "4i", 0.2182, 0, 0.6717], ["Cd", "4i", 0.4007, 0, 0.2541], ["Cd", "4i", 0.4542, 0, 0.7612], ["Sb", "4i", 0.0862, 0, 0.2361], ["Sb", "4i", 0.1468, 0, 0.7829], ["Sb", "4i", 0.2934, 0, 0.8562], ["Sb", "4i", 0.3072, 0, 0.455], ["Sb", "4i", 0.4535, 0, 0.1201], ["Sb", "4i", 0.4579, 0, 0.493]], "relaxed_in": "r²SCAN+rVV10", "starting_structure": "a calculated one from the Materials Project"}, "values": {"gap_slope_with_pressure_meV_per_GPa": -17.1, "gap_slope_with_log_volume_eV": 0.59, "least_direct_gap_slope_with_log_volume_eV": 0.59, "hydrostatic_bulk_modulus_GPa": 34.3}, "ground_state": {"method": "r²SCAN+rVV10", "program": "dft", "energy_above_hull_meV_per_atom": 0, "band_gap_eV": 0.45, "band_gap_with_spin_orbit_eV": 0.32, "magnetic_order": "none"}, "notes_on_the_results": {"notes": ["With 2% less and more volume (steps of 0.02 in ln V), and the shape and atoms relaxed, the pressure changes by +0.72 and −0.66 GPa, which is a bulk modulus of 34.3 GPa. Each 1% of volume changes a by 0.34%, b by 0.24% and c by 0.42%, and the angles too.", "The r²SCAN+rVV10 gap changes by −14 meV when squeezed and by +10 meV when stretched, so dE/d ln V is 0.59 eV and dE/dP is −17.1 meV per GPa.", "The gap stays direct, so the least direct gap has nearly the same slope.", "A slope of under 1 eV in the volume is within the method's error, so even its sign is unsure.", "The remaining notes are on the crystal's structure and ground state.", "The ground state's band edges weren't searched for again with spin–orbit coupling, so its gap with that may be too wide.", "In r²SCAN+rVV10, a gap as narrow as this crystal's is often half the real one, or less."]}, "run_times": {"this_property": ["r²SCAN+rVV10 relaxation in a fixed cell, 7 runs (29 atoms, 40 k-points): from 21 s (3 steps) to 2.8 min (5 steps) on 16 vCPUs, summing to 11 min.", "r²SCAN+rVV10 single point with band energies, 3 runs (29 atoms, 40 k-points, bands at 22 k-points): 15 to 71 s each on 16 vCPUs, summing to 2.1 min.", "Together these used 3.4 vCPU-hours."]}}